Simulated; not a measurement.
{"material": "amorphous Sb₆₀Te₄₀", "family": "selector and phase-change alloys", "design": {"base": "Te", "second": "Sb", "second_percent": 60, "third": null, "third_percent": 0, "fourth": null, "fourth_percent": 0}, "nominal_atomic_percent": {"Sb": 60.0, "Te": 40.0}, "method": "One cell of this glass, which learned potentials quenched from the melt and DFT then relaxed. One cell's values scatter about the glass's. The melts were cooled under a load, which was chosen to bring six trial glasses near their measured densities. So fast a quench leaves more disorder than a real glass has, and the composition may really crystallise or unmix. The cells were relaxed in r²SCAN+rVV10 at one k-point, without spin, first by VASP and then more tightly by our DFT code, which moved this cell's atoms by up to 0.09 Å. The density, the neighbours, the spectrum and HSE06's levels are our DFT code's, of the cells as it left them. The moduli, the formation energy and any dielectric constant are VASP's, of the cells as VASP had left them. A cell counts as relaxed if no force is over 0.15 eV/Å. A learned potential proposes how the ions follow a strain or a field, and directions in which it slides are pinned. That can leave one cell's modulus a fifth too high. The moduli are Voigt's averages, an upper bound. Neighbours are counted within 0.4 Å of the sum of their covalent radii but not across four-membered rings, and their means are over the atoms. The mean bond length averages each kind of bond's median. The formation energy is from the elements' crystals and molecules, whose runs had their own cutoff and k-meshes, with no correction. The electrons' responses are plain r²SCAN's. The spectrum is our DFT code's, of independent electrons on a 2×2×2 mesh, with the empty bands raised by HSE06's shift. Tauc's line is fitted where α is 100,000 to 400,000 per cm. The index is at 1550 nm, from that spectrum alone. The index leaves out the defects' absorption, below the Tauc gap or under 0.25 eV in r²SCAN. A nearly gapless cell's index can be a fifth from the others'. In plain r²SCAN this cell's gap is 0.34 eV at Γ, but 0.09 eV on the spectrum's mesh, so a gap at Γ overstates its band gap.", "check_against_measurements": {"summary": "Against measurements on chalcogenide films and glasses, this method's mean error, and its root-mean-square error in a change, were: density 3% low and 4% (32 cases, and 1 with no value); Young's modulus 14% low and 20% (32 cases); index 7% high and 11% (18 cases); dielectric constant κ 4% high and 24% (8 cases, and 2 with no value); Tauc gap 22% low and 29% (27 cases). Over amorphous materials of all sorts, they were 1% high and 2% for 50 bond lengths, and 1% high and 13% for 53 coordination numbers. Between like materials the Tauc gap did no better than predicting no change. There were too few cases to judge dielectric constant κ. No formation energy or thermal conductivity was compared. The check didn't have our DFT code's relaxation, spectra and levels, so the errors with those are untested.", "properties": {"density": {"bar": "met", "least_change_taken_as_resolved": "10%"}, "Young's modulus": {"bar": "missed, with an error in a change of 20%, against a bar of 13% and 44% for predicting no change", "least_change_taken_as_resolved": "22%"}, "refractive index": {"bar": "missed, with an error in a change of 11%, against a bar of 3.5% and 22% for predicting no change", "least_change_taken_as_resolved": "13%"}, "mean bond length": {"bar": "missed, with an error in a change of 2.7% among films, against a bar of 2% and 22% for predicting no change", "least_change_taken_as_resolved": "4%"}, "mean coordination number": {"bar": "missed, with an error in a change of 13% (15% among films), against a bar of 10% and 69% for predicting no change", "least_change_taken_as_resolved": "17%"}}, "failed": {"Tauc gap, between like materials": "an error in a change of 29%, against a bar of 9% and 24% for predicting no change"}}, "atoms_in_the_cell": {"Sb": 60, "Te": 40}, "density_g_per_cm3": 6.069, "youngs_modulus_gpa": null, "mean_coordination": 2.78, "mean_bond_length_angstrom": 2.902, "formation_energy_ev_per_atom": 0.051, "refractive_index": 5.369, "tauc_gap_ev": 0.41, "bulk_modulus_gpa": null, "shear_modulus_gpa": null, "hse06_gap_between_levels_at_gamma_ev": 0.455, "failures": ["It gave no response to a field. As VASP had left it, its gap in r²SCAN is under 0.25 eV, which is too narrow for a finite field."], "structure_from_the_learned_potential": {"cubic_cell_side_angstrom": 14.789, "positions_angstrom": {"Sb": [[0.428, 10.447, 1.959], [8.149, 12.724, 11.142], [5.819, 0.369, 0.275], [9.122, 11.681, 8.572], [1.034, 6.864, 13.486], [9.205, 6.705, 10.942], [11.29, 13.565, 14.135], [1.197, 4.065, 1.838], [3.695, 10.282, 4.476], [4.89, 6.292, 12.184], [10.238, 3.461, 8.962], [6.87, 0.743, 2.998], [6.223, 6.69, 3.348], [7.531, 5.869, 13.403], [14.206, 9.25, 6.89], [3.741, 3.353, 13.588], [2.099, 9.76, 13.11], [8.123, 3.212, 12.262], [6.715, 12.508, 7.26], [8.576, 3.069, 2.466], [1.715, 1.451, 8.476], [4.856, 12.419, 0.562], [0.931, 7.551, 8.618], [2.527, 1.394, 4.641], [8.031, 10.778, 4.382], [10.995, 8.272, 13.011], [10.428, 14.294, 7.572], [11.934, 1.75, 6.334], [7.691, 11.8, 0.422], [6.209, 1.79, 7.82], [8.05, 10.234, 12.765], [2.082, 13.621, 9.701], [0.312, 12.402, 7.743], [2.844, 5.607, 3.623], [1.808, 14.254, 13.564], [8.49, 14.269, 13.816], [1.369, 5.269, 11.116], [11.031, 1.294, 3.63], [10.217, 9.923, 6.15], [2.846, 4.539, 6.357], [14.652, 12.813, 0.406], [1.53, 2.539, 11.953], [14.144, 10.917, 13.082], [3.123, 7.451, 6.749], [8.667, 7.434, 6.834], [12.242, 1.595, 12.039], [7.978, 0.084, 6.09], [9.819, 13.433, 3.544], [4.799, 9.75, 9.645], [9.285, 9.001, 2.39], [4.82, 2.793, 3.439], [12.253, 4.432, 0.458], [5.576, 1.689, 11.998], [13.468, 5.078, 10.04], [13.244, 6.828, 5.611], [12.023, 9.398, 8.78], [14.322, 6.342, 1.137], [2.624, 13.794, 2.941], [3.504, 6.091, 14.755], [14.371, 2.975, 3.978]], "Te": [[0.992, 7.714, 4.204], [11.486, 4.384, 12.104], [1.005, 11.915, 4.333], [3.319, 10.907, 7.162], [12.66, 12.383, 9.174], [11.342, 11.889, 1.625], [13.505, 0.681, 2.494], [1.895, 9.911, 10.085], [14.425, 2.1, 14.032], [2.937, 9.476, 1.185], [3.297, 1.615, 0.982], [11.154, 6.512, 7.891], [6.406, 4.482, 1.151], [3.777, 12.337, 12.628], [5.249, 9.103, 12.559], [13.592, 2.113, 9.61], [5.16, 12.679, 3.806], [9.581, 0.933, 10.174], [8.123, 8.959, 9.523], [6.178, 8.902, 5.46], [12.068, 4.569, 3.385], [10.153, 6.374, 0.354], [5.799, 13.931, 9.647], [10.86, 11.568, 12.176], [3.929, 0.247, 6.84], [12.84, 9.112, 0.217], [14.725, 13.64, 11.51], [4.925, 7.05, 8.918], [13.296, 8.062, 11.13], [6.504, 8.567, 1.268], [9.43, 3.228, 6.266], [11.907, 9.094, 3.963], [14.749, 4.715, 7.076], [7.692, 4.556, 9.649], [9.752, 2.064, 0.145], [9.036, 6.565, 3.914], [0.017, 0.147, 6.436], [5.926, 4.034, 5.865], [4.206, 3.141, 9.901], [11.697, 12.625, 5.489]]}}, "structure_relaxed_by_dft": {"cubic_cell_side_angstrom": 15.03, "positions_angstrom": {"Sb": [[0.317, 10.513, 2.214], [8.362, 13.285, 11.421], [5.954, 0.388, 0.511], [9.377, 11.742, 9.16], [1.324, 6.986, 13.258], [9.315, 7.104, 11.092], [11.582, 14.114, 14.655], [1.206, 3.974, 1.778], [4.096, 10.482, 4.532], [4.999, 6.555, 12.154], [10.306, 3.765, 8.922], [6.921, 1.007, 3.126], [6.19, 6.75, 3.529], [7.608, 6.384, 13.367], [14.345, 9.179, 7.091], [3.635, 3.361, 13.788], [2.462, 10.151, 13.347], [8.148, 3.671, 12.322], [7.05, 12.619, 7.675], [8.539, 3.364, 2.399], [1.79, 1.076, 8.579], [5.21, 12.631, 0.74], [0.951, 7.453, 8.625], [2.657, 1.266, 4.796], [8.288, 10.861, 4.579], [11.004, 8.433, 13.116], [10.988, 14.477, 7.668], [12.006, 1.801, 6.217], [8.181, 12.085, 0.761], [6.33, 2.086, 8.158], [8.588, 10.873, 13.202], [2.117, 13.553, 9.979], [0.323, 12.383, 7.973], [2.744, 5.534, 3.638], [1.627, 14.567, 14.049], [8.718, 14.654, 14.393], [1.425, 5.062, 11.104], [11.035, 1.32, 3.549], [10.446, 9.942, 6.272], [2.774, 4.578, 6.399], [14.747, 12.812, 0.525], [1.383, 2.396, 12.211], [14.53, 10.995, 13.381], [3.077, 7.489, 6.703], [8.838, 7.516, 6.852], [11.993, 1.601, 11.935], [8.4, 14.854, 6.43], [9.781, 13.772, 3.931], [4.628, 9.957, 9.501], [9.128, 9.166, 2.363], [4.768, 2.91, 3.616], [12.642, 4.637, 0.175], [5.733, 1.988, 12.295], [13.746, 4.892, 10.045], [13.405, 6.908, 5.538], [12.268, 9.309, 9.117], [14.778, 6.581, 0.595], [3.001, 13.978, 3.032], [3.647, 6.114, 14.727], [14.454, 2.952, 3.795]], "Te": [[0.901, 7.77, 4.205], [11.709, 4.453, 12.126], [1.349, 12.207, 4.397], [3.214, 10.985, 7.132], [13.044, 12.135, 9.564], [11.556, 12.228, 1.659], [13.521, 0.577, 2.497], [1.85, 9.852, 10.208], [14.656, 1.961, 14.333], [2.67, 9.48, 1.126], [3.282, 1.818, 1.074], [11.284, 6.504, 7.881], [6.446, 4.856, 1.229], [3.938, 12.713, 13.105], [5.272, 9.27, 12.732], [13.741, 1.994, 9.748], [5.481, 12.926, 4.065], [9.701, 1.095, 10.287], [8.059, 9.208, 9.588], [6.407, 9.161, 5.759], [12.431, 4.807, 3.087], [10.459, 6.467, 0.15], [5.955, 14.13, 9.838], [11.097, 12.19, 12.55], [4.061, 0.177, 6.985], [13.319, 9.078, 0.306], [0.006, 13.737, 11.863], [5.041, 7.275, 8.789], [13.393, 7.95, 11.404], [6.333, 8.866, 1.672], [9.556, 3.219, 6.288], [11.931, 9.121, 4.033], [14.94, 4.768, 7.093], [7.676, 4.565, 9.531], [9.497, 2.39, 14.991], [9.021, 6.692, 3.95], [14.959, 14.961, 6.728], [5.928, 4.094, 6.042], [4.319, 3.01, 10.047], [11.927, 12.814, 5.498]]}}, "structure_as_vasp_had_left_it": {"cubic_cell_side_angstrom": 15.036, "positions_angstrom": {"Sb": [[0.309, 10.496, 2.223], [8.362, 13.28, 11.404], [5.943, 0.393, 0.498], [9.375, 11.742, 9.127], [1.328, 6.993, 13.274], [9.326, 7.084, 11.106], [11.586, 14.107, 14.616], [1.208, 3.983, 1.772], [4.043, 10.496, 4.561], [5.016, 6.53, 12.163], [10.314, 3.763, 8.934], [6.919, 1.007, 3.126], [6.19, 6.771, 3.514], [7.624, 6.355, 13.399], [14.349, 9.187, 7.099], [3.644, 3.361, 13.797], [2.439, 10.126, 13.353], [8.164, 3.635, 12.341], [7.041, 12.626, 7.647], [8.553, 3.368, 2.409], [1.783, 1.097, 8.576], [5.2, 12.63, 0.74], [0.961, 7.471, 8.649], [2.636, 1.278, 4.782], [8.284, 10.867, 4.569], [11.002, 8.442, 13.131], [10.996, 14.482, 7.681], [12.023, 1.811, 6.233], [8.173, 12.1, 0.755], [6.324, 2.085, 8.152], [8.566, 10.862, 13.199], [2.116, 13.57, 9.979], [0.329, 12.389, 7.952], [2.749, 5.554, 3.632], [1.634, 14.561, 14.044], [8.718, 14.647, 14.358], [1.439, 5.069, 11.107], [11.037, 1.33, 3.562], [10.445, 9.958, 6.285], [2.8, 4.598, 6.402], [14.748, 12.817, 0.545], [1.394, 2.392, 12.211], [14.529, 10.996, 13.395], [3.081, 7.519, 6.708], [8.818, 7.53, 6.872], [12.018, 1.599, 11.948], [8.404, 14.876, 6.426], [9.778, 13.779, 3.935], [4.669, 9.949, 9.558], [9.18, 9.157, 2.371], [4.759, 2.921, 3.594], [12.639, 4.625, 0.172], [5.728, 1.964, 12.296], [13.753, 4.915, 10.046], [13.395, 6.893, 5.567], [12.267, 9.321, 9.131], [14.784, 6.565, 0.608], [2.985, 13.986, 3.021], [3.657, 6.12, 14.745], [14.457, 2.966, 3.799]], "Te": [[0.888, 7.775, 4.221], [11.696, 4.457, 12.133], [1.351, 12.204, 4.413], [3.263, 11.051, 7.179], [13.055, 12.152, 9.567], [11.583, 12.24, 1.642], [13.522, 0.591, 2.488], [1.865, 9.879, 10.225], [14.661, 1.97, 14.337], [2.681, 9.481, 1.148], [3.287, 1.795, 1.073], [11.282, 6.516, 7.906], [6.449, 4.843, 1.217], [3.92, 12.703, 13.094], [5.283, 9.258, 12.734], [13.754, 2.005, 9.749], [5.478, 12.92, 4.035], [9.717, 1.08, 10.29], [8.063, 9.198, 9.592], [6.4, 9.149, 5.739], [12.43, 4.827, 3.094], [10.46, 6.474, 0.166], [5.945, 14.15, 9.811], [11.08, 12.172, 12.514], [4.054, 0.191, 6.971], [13.32, 9.074, 0.317], [15.029, 13.731, 11.866], [5.039, 7.267, 8.803], [13.404, 7.959, 11.418], [6.376, 8.871, 1.633], [9.559, 3.228, 6.291], [11.943, 9.128, 4.046], [14.952, 4.778, 7.115], [7.68, 4.554, 9.555], [9.522, 2.358, 15.02], [9.025, 6.691, 3.959], [14.96, 14.981, 6.712], [5.926, 4.116, 6.033], [4.312, 3.015, 10.045], [11.932, 12.815, 5.498]]}}, "notes_on_the_results": {"why_null": "Values of youngs_modulus_gpa, bulk_modulus_gpa and shear_modulus_gpa that aren't known to be sound are left out."}, "run_times": ["melt and quench on a learned NEP in LAMMPS, and an anneal on PET-MAD-S 1.6, 6 runs (100 atoms): 1,214 to 1,377 s each on 4 vCPUs (AMD EPYC).", "r²SCAN+rVV10 relaxation in our DFT code, 6 runs (100 atoms): 82 to 200 s each on 8 vCPUs (Intel Xeon).", "r²SCAN optical spectrum and HSE06 levels in our DFT code, 6 runs (100 atoms): 186 to 379 s each on 16 vCPUs (Intel Xeon)."]}